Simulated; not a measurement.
{"formula": "Sc3Cu2Zn4", "space_group": "C2/m", "property": "orbital make-up of the electronic states", "method": {"name": "r²SCAN, with Löwdin's projections of the states", "program": "our DFT code", "known_error": "In our tests on 61 crystals, our DFT code and VASP agreed within 0.05 eV on a centre and 1 point on a share nine times in ten, but another choice of orbitals often changes a share by 10 to 60% of itself, and typically moves a centre by 0.1 eV, or by 0.3 for an early metal's d and 0.7 for a metal's p."}, "notes": ["Our DFT code projects the states on free atoms' orbitals, made orthogonal by Löwdin's method, and our own script averages over energy, so counts and shares are approximate.", "A shell's centre is the mean energy of the middle 80% of its filled states, over all its element's atoms, and its marks are the means around their 10% and 90% points. Its count includes its share of the bonds, so a formally empty shell has one too.", "In our tests against measurement (in arXiv:1505.05245 and arXiv:2007.11150), r²SCAN put the d states of Zn and Cd 1.6 to 3.2 eV too high.", "Energies are from the Fermi level, and states are counted down to −12 eV, or −17 for Sc 3d and Zn 3d. A shell may have gaps between its marks, so its centre is a mean and needn't be a level. Weight in a distant band can pull a mark far out, and the centre too.", "Densities of states are of both spins, and are converged to about 5%, except beside narrow peaks and in dips. Those at the Fermi level are averaged over about 0.1 eV, so beside a steep edge they take in its tail.", "The rest of the states lies in shells that aren't named, such as most elements' outer s, or in no orbital, as between the atoms. Most metals' empty p shells aren't projected on, so their neighbours' counts and shares take in part of that weight.", "The d shell of Sc is wide enough to take in part of the neighbours' states, so its weight in the filled states and at the Fermi level can be too high."], "values": {"filled_shells": {"Sc 3d": {"electrons_per_atom": 2.1, "centre_eV": -1.76, "lower_mark_eV": -5.1, "upper_mark_eV": -0.2}, "Cu 3d": {"electrons_per_atom": 9.7, "centre_eV": -3.22, "lower_mark_eV": -3.8, "upper_mark_eV": -2.7}, "Zn 3d": {"electrons_per_atom": 9.9, "centre_eV": -7.3, "lower_mark_eV": -7.7, "upper_mark_eV": -6.9}}, "states_at_the_fermi_level_per_eV_per_atom": 0.51, "mean_states_per_eV_per_atom_in_ranges_from_the_fermi_level": {"−1.5 to 0 eV": 0.54, "−0.3 to 0 eV": 0.55, "0 to 0.3 eV": 0.51, "0 to 1.5 eV": 0.61}, "shares_at_the_fermi_level_percent": {"Sc 3d": 57, "Cu 3d": 4, "Zn 3d": 1, "the rest": 38}, "states_at_the_fermi_level_per_eV_per_atom_of_its_element": {"Sc 3d": 0.87, "Cu 3d": 0.087, "Zn 3d": 0.01}}, "structure": {"cell": {"a": 9.754, "b": 4.282, "c": 7.975, "beta": 117.27}, "sites": [["Sc", "2a", 0, 0, 0], ["Sc", "4i", 0.3232, 0, 0.3509], ["Cu", "4i", 0.411, 0, 0.7417], ["Zn", "4i", 0.0352, 0, 0.3701], ["Zn", "4i", 0.2831, 0, 0.9475]], "relaxed_in": "r²SCAN", "starting_structure": "a calculated one from the Alexandria database"}, "ground_state": {"method": "r²SCAN", "program": "our DFT code", "energy_above_hull_meV_per_atom": 17, "magnetic_order": "none"}, "notes_on_the_results": {"notes": ["Within 1.5 eV of the Fermi level the density of states, per eV and atom and averaged over about 0.1 eV, is highest (0.89) at +0.60 eV. Within 1.5 eV of the Fermi level it is lowest (0.31) at −1.40 eV."]}, "run_times": {"this_property": ["Our DFT code, r²SCAN single point with density of states (9 atoms, 10×10×10 k-mesh, 18×18×18 k-mesh for the density of states): 81 s on 16 vCPUs (AMD EPYC)."]}}